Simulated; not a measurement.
{"formula": "SrRuF6", "space_group": "P-1", "property": "surface energy and band edges", "of": {"face": "(1 -1 0)", "termination": "F, with F at 0.34 Å and F at 1.07 Å beneath it as cut"}, "method": {"name": "r²SCAN on a slab, with HSE06 for the band edges that are marked so", "program": "dft", "known_error": "Magnets with a gap are untested, and on ten faces of other crystals ionisation energies were on average 0.8 eV too low in r²SCAN and 0.4 eV off in HSE06, and up to 1.7 and 1.1 too low."}, "notes": ["The slab was started in the crystal's magnetic order, and no other was tried at the face.", "The band edges are the crystal's own, and leave out the face's states in the gap.", "The moments are sizes, for each element's outermost atoms, however deep those lie. Each is within a sphere whose radius is about 0.4 of its atom's shortest bond, so a change in that bond at the face changes the value by that alone.", "The cut breaks 13.7 Sr–F (2.66 to 2.67 Å) bonds per nm², for the two new faces together.", "The slab's atoms weren't shaken in DFT, so any distortion that orders the orbitals at the face may have been missed. In our tests with a U on six faces whose ions have a choice of orbitals, shaking lowered two surface energies, by 12 and 23%.", "The slab is bare and stoichiometric. A learned potential (PET-OMat) chose its cut and starting positions, from which r²SCAN relaxed it, with its middle held. A reconstruction may have been missed.", "The remaining notes are on the crystal's structure and ground state.", "r²SCAN can choose the wrong magnetic order, or give one to a crystal that really has none."], "caution": "The crystal's structure or ground state is in some doubt; see the notes after the results.", "values": {"surface_energy_J_per_m2": 0.24, "ionisation_energy_eV": 7.11, "electron_affinity_eV": 6.4, "ionisation_energy_hse06_eV": 8.61, "electron_affinity_hse06_eV": 6.03, "gap_at_face_eV": 0.22, "filled_surface_states_above_valence_top_eV": 0.49, "tensile_surface_stress_averaged_over_directions_N_per_m": 0.7, "outer_atoms_move_out_from_slab_middle_A": {"F": -0.02}, "moment_within_spheres_of_topmost_atoms_μB": {"Ru": 1.16}, "their_moment_within_spheres_in_the_crystal_μB": {"Ru": 1.16}}, "structure": {"cell": {"a": 4.637, "b": 4.672, "c": 4.894, "alpha": 97.51, "beta": 97.85, "gamma": 98.33}, "sites": [["Sr", "1a", 0, 0, 0], ["Ru", "1h", 0.5, 0.5, 0.5], ["F", "2i", 0.1634, 0.2628, 0.573], ["F", "2i", 0.2541, 0.5612, 0.1649], ["F", "2i", 0.4369, 0.8401, 0.7456]], "relaxed_in": "r²SCAN", "starting_structure": "a calculated one, made by putting other elements into a structure from the Materials Project or the Crystallography Open Database and relaxing it with the learned potential PET-OMat", "slab": {"atoms": 80, "thickness_A": 17.6, "surface_cell": {"a": 4.89, "b": 12.16, "gamma": 101.4}}}, "ground_state": {"method": "r²SCAN", "program": "dft", "energy_above_hull_meV_per_atom": 0, "magnetic_order": "antiferromagnetic", "kind_of_order_is_decided_in_this_method": false}, "notes_on_the_results": {"notes": ["The remaining notes are on the crystal's structure and ground state.", "The crystal's relaxation began in space group R-3 with 8 atoms in the primitive cell, and didn't keep that symmetry.", "The magnetic order is undecided, since the lowest states are too close to rank with confidence.", "Without a U, the gap in r²SCAN of a compound with moments on an open d shell can be several times too narrow.", "The ground state leaves out spin–orbit coupling, which is strong on Ru, and can change or remove the moments, and with them the order and any gap."]}, "run_times": {"this_property": ["The learned potential PET-OMat, first guess at the structure, which DFT may not use (16 atoms): 9 s on 4 vCPUs (Intel Xeon).", "The learned potential PET-OMat, screening and relaxations of candidate slabs, 4 runs: from 2.9 min (at most 96 atoms, 1 face) to 9.2 min (at most 96 atoms, 16 faces) on 16 vCPUs (AMD EPYC), summing to 23 min.", "r²SCAN relaxation in a fixed cell, 6 runs (spin-polarised, cell with vacuum): from 80 s (48 atoms, 12 k-points, 8 steps) to 3.3 min (80 atoms, 10 k-points, 6 steps) on 16 vCPUs (AMD EPYC), summing to 16 min.", "r²SCAN single point, 12 runs (spin-polarised): from 16 s (16 atoms, 180 k-points) to 3.1 min (80 atoms, 20 k-points, cell with vacuum) on 16 vCPUs (AMD EPYC), summing to 17 min.", "r²SCAN single point with band energies, 5 runs (spin-polarised): from 10 s (16 atoms, 50 k-points, bands at 1 k-point) to 4.3 min (80 atoms, 18 k-points, bands at 22 k-points, cell with vacuum) on 16 vCPUs (AMD EPYC), summing to 13 min.", "HSE06 single point with band energies (16 atoms, 50 k-points, bands at 2 k-points, spin-polarised): 51 s on 16 vCPUs (AMD EPYC).", "HSE06 single point, 3 runs (48 atoms, spin-polarised, cell with vacuum): from 5.2 min (6 k-points) to 6.8 min (8 k-points) on 16 vCPUs (AMD EPYC), summing to 18 min.", "Together these used 23 vCPU-hours.", "These runs were for 3 cuts of its faces together."]}}